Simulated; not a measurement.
{"formula": "Sr3Ga4Ge4", "space_group": "C2/m", "property": "orbital make-up of the electronic states", "method": {"name": "r²SCAN, with Löwdin's projections of the states", "program": "our DFT code", "known_error": "In our tests on 61 crystals, our DFT code and VASP agreed within 0.05 eV on a centre and 1 point on a share nine times in ten, but another choice of orbitals often changes a share by 10 to 60% of itself, and typically moves a centre by 0.1 eV, or by 0.3 for an early metal's d and 0.7 for a metal's p."}, "notes": ["Our DFT code projects the states on free atoms' orbitals, made orthogonal by Löwdin's method, and our own script averages over energy, so counts and shares are approximate.", "A shell's centre is the mean energy of the middle 80% of its filled states, over all its element's atoms, and its marks are the means around their 10% and 90% points. Its count includes its share of the bonds, so a formally empty shell has one too.", "Energies are from the Fermi level, and states are counted down to −17 eV. A shell may have gaps between its marks, so its centre is a mean and needn't be a level. Weight in a distant band can pull a mark far out, and the centre too.", "Densities of states are of both spins, and are converged to about 5%, except beside narrow peaks and in dips. Those at the Fermi level are averaged over about 0.1 eV, so beside a steep edge they take in its tail.", "The rest of the states lies in shells that aren't named, such as most elements' outer s, or in no orbital, as between the atoms. Most metals' empty p shells aren't projected on, so their neighbours' counts and shares take in part of that weight.", "The empty d shell of Sr is projected on for the shares, and not for the counts.", "The d shell of Sr is wide enough to take in part of the neighbours' states, so its weight at the Fermi level can be too high."], "structure": {"cell": {"a": 25.331, "b": 4.257, "c": 4.901, "beta": 100}, "sites": [["Sr", "2a", 0, 0, 0], ["Sr", "4i", 0.3541, 0, 0.8737], ["Ga", "4i", 0.0956, 0, 0.51], ["Ga", "4i", 0.2467, 0, 0.256], ["Ge", "4i", 0.1954, 0, 0.699], ["Ge", "4i", 0.4514, 0, 0.3868]], "relaxed_in": "r²SCAN", "starting_structure": "a calculated one from the Alexandria database"}, "values": {"filled_shells": {"Ga 4s": {"electrons_per_atom": 1.3, "centre_eV": -6.39, "lower_mark_eV": -10.5, "upper_mark_eV": -1.8}, "Ga 4p": {"electrons_per_atom": 2.2, "centre_eV": -3.49, "lower_mark_eV": -9.6, "upper_mark_eV": -0.8}, "Ge 4s": {"electrons_per_atom": 1.4, "centre_eV": -8.91, "lower_mark_eV": -11.0, "upper_mark_eV": -4.2}, "Ge 4p": {"electrons_per_atom": 3.1, "centre_eV": -3.24, "lower_mark_eV": -7.1, "upper_mark_eV": -1.0}}, "states_at_the_fermi_level_per_eV_per_atom": 0.24, "mean_states_per_eV_per_atom_in_ranges_from_the_fermi_level": {"−1.5 to 0 eV": 0.32, "−0.3 to 0 eV": 0.26, "0 to 0.3 eV": 0.26, "0 to 1.5 eV": 0.36}, "shares_at_the_fermi_level_percent": {"Sr 4d": 30, "Ga 4p": 29, "Ge 4p": 24, "Ga 4s": 9, "Ge 4s": 3, "the rest": 6}, "states_at_the_fermi_level_per_eV_per_atom_of_its_element": {"Sr 4d": 0.27, "Ga 4s": 0.058, "Ga 4p": 0.19, "Ge 4s": 0.02, "Ge 4p": 0.16}}, "ground_state": {"method": "r²SCAN", "program": "our DFT code", "energy_above_hull_meV_per_atom": 50, "magnetic_order": "none"}, "notes_on_the_results": {"notes": ["Within 1.5 eV of the Fermi level the density of states, per eV and atom and averaged over about 0.1 eV, is highest (0.49) at +1.10 eV. Within 1.5 eV of the Fermi level it is lowest (0.23) at −0.85 eV."]}, "run_times": {"this_property": ["Our DFT code, r²SCAN single point with density of states, 2 runs (11 atoms, 648 k-points, 3,584-point k-mesh for the density of states): 1.9 to 2.0 min each on 16 vCPUs (AMD EPYC).", "Of these, the runs added for the analysis of the shells (methods run: r²SCAN) used 33 vCPU-minutes.", "Of these, the runs added for the analysis of the Fermi level (methods run: r²SCAN) used 30 vCPU-minutes.", "A calculation may also rest on runs that weren't added for it."]}}